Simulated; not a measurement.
{"material": "amorphous Sn₆₂Ga₂₀Hf₁₀Si₈ oxide", "family": "amorphous oxide semiconductors", "design": {"base": "Sn", "second": "Hf", "second_percent": 10, "third": "Si", "third_percent": 8, "fourth": "Ga", "fourth_percent": 20}, "nominal_atomic_percent": {"Ga": 6.9, "Hf": 3.45, "O": 65.52, "Si": 2.76, "Sn": 21.38}, "method": "One cell of this glass, which learned potentials quenched from the melt and DFT then relaxed. One cell's values scatter about the glass's. Springs kept the hot anions from pairing. So fast a quench leaves more disorder than a real glass has, and the composition may really crystallise or unmix. VASP then calculated the cells in r²SCAN+rVV10 at one k-point, without spin. A cell counts as relaxed if no force is over 0.15 eV/Å. A learned potential proposes how the ions follow a strain or a field, and directions in which it slides are pinned. That can leave one cell's modulus a fifth too high. The moduli are Voigt's averages, an upper bound. Neighbours are counted within 1.32 times the cation's usual distance to its three nearest anions, and their means are over the cations. The mean bond length averages each kind of bond's median. The formation energy is from the elements' crystals and molecules, whose runs had their own cutoff and k-meshes, with no correction. The electrons' responses are plain r²SCAN's. ε∞ is from our DFT code, by perturbation theory on a 3×3×3 mesh, with the cells as VASP had relaxed them. The ions' part of κ is VASP's, with Born charges from a finite field at one k-point. The spectrum is VASP's, of independent electrons on a 3×3×3 mesh, with the empty bands raised by HSE06's shift. Tauc's line is fitted where α is 30,000 to 200,000 per cm, and no gap is given where it ends well below the cells' lowest transitions. The index is at 633 nm, from our DFT code's ε∞, with that spectrum's dispersion.", "check_against_measurements": {"summary": "Against measurements on dense films and bulk glasses of oxides and oxynitrides, this method's mean error, and its root-mean-square error in a change, were: density 1% low and 5% (45 cases); Young's modulus 18% low and 21% (29 cases); index 1% high and 3% (34 cases); dielectric constant κ 3% low and 37% (76 cases); Tauc gap 13% low and 23% (31 cases, and 1 with no value). Over amorphous materials of all sorts, they were 1% high and 2% for 50 bond lengths, and 1% high and 13% for 53 coordination numbers. No formation energy or thermal conductivity was compared. Those cases had ε∞ from VASP's finite field at one k-point, so the index and κ with our DFT code's ε∞ haven't been compared with measurements.", "properties": {"density": {"bar": "met", "least_change_taken_as_resolved": "12%"}, "Young's modulus": {"bar": "missed, with an error in a change of 21% (23% among films), against a bar of 11% and 64% for predicting no change", "least_change_taken_as_resolved": "26%"}, "refractive index": {"bar": "missed, with an error in a change of 4.1% among films, against a bar of 3.5% and 19% for predicting no change", "least_change_taken_as_resolved": "7%"}, "dielectric constant κ": {"bar": "missed, with an error in a change of 37% (45% among films), against a bar of 15% and 90% for predicting no change", "least_change_taken_as_resolved": "57%"}, "mean bond length": {"bar": "missed, with an error in a change of 2.7% among films, against a bar of 2% and 22% for predicting no change", "least_change_taken_as_resolved": "4%"}, "mean coordination number": {"bar": "missed, with an error in a change of 13% (15% among films), against a bar of 10% and 69% for predicting no change", "least_change_taken_as_resolved": "17%"}}}, "atoms_in_the_cell": {"Ga": 8, "Hf": 3, "O": 66, "Si": 2, "Sn": 22}, "density_g_per_cm3": 6.238, "youngs_modulus_gpa": 99.139, "mean_coordination": 5.371, "mean_bond_length_angstrom": 2.013, "formation_energy_ev_per_atom": -2.028, "static_dielectric_constant": 13.672, "refractive_index": 2.035, "bulk_modulus_gpa": 82.446, "shear_modulus_gpa": 38.142, "electronic_dielectric_constant": 3.979, "hse06_gap_between_levels_at_gamma_ev": 2.775, "failures": [], "structure_from_the_learned_potential": {"cubic_cell_side_angstrom": 10.878, "positions_angstrom": {"Ga": [[7.059, 8.985, 9.294], [3.057, 0.684, 1.982], [4.263, 8.28, 8.823], [5.384, 0.292, 6.65], [10.761, 8.139, 1.243], [1.653, 2.426, 10.676], [5.254, 9.591, 0.796], [0.759, 1.88, 7.6]], "Hf": [[4.008, 0.857, 9.457], [6.36, 4.287, 4.026], [6.13, 3.151, 0.498]], "O": [[2.358, 5.591, 5.736], [4.546, 10.836, 5.039], [3.078, 2.771, 9.565], [7.74, 2.785, 7.632], [0.31, 6.473, 0.556], [2.583, 8.169, 8.085], [9.465, 0.634, 9.444], [7.115, 10.203, 3.189], [9.809, 0.142, 3.9], [7.208, 5.185, 0.524], [10.142, 9.854, 0.821], [5.002, 1.736, 7.83], [4.474, 10.47, 2.205], [4.218, 4.261, 0.803], [3.221, 2.432, 2.746], [0.172, 2.903, 9.333], [5.828, 8.073, 7.913], [3.677, 6.778, 9.942], [9.413, 8.562, 4.179], [8.699, 8.015, 1.598], [1.711, 5.201, 9.492], [6.423, 3.153, 2.415], [9.94, 1.833, 6.824], [6.554, 8.607, 5.153], [5.969, 3.282, 5.635], [1.458, 3.595, 7.252], [7.836, 5.142, 5.305], [3.946, 4.551, 7.577], [1.574, 0.818, 6.183], [8.665, 1.232, 1.556], [5.599, 4.15, 9.52], [5.291, 5.991, 5.248], [2.593, 0.717, 0.249], [6.853, 5.459, 7.75], [2.26, 5.326, 2.764], [7.651, 2.662, 10.262], [0.503, 2.784, 3.86], [0.178, 6.829, 8.279], [9.095, 9.962, 6.729], [0.896, 8.272, 2.733], [8.405, 2.877, 4.257], [9.334, 4.862, 9.635], [3.933, 10.337, 7.693], [6.979, 9.911, 0.175], [0.275, 9.53, 8.393], [1.803, 3.743, 1.109], [10.422, 5.642, 3.56], [1.861, 0.169, 3.385], [8.544, 7.884, 8.934], [4.433, 4.705, 3.264], [10.085, 4.852, 6.633], [4.379, 9.645, 10.095], [7.172, 0.598, 5.964], [0.818, 8.952, 5.878], [8.621, 7.286, 6.26], [1.695, 0.641, 8.758], [5.514, 8.171, 2.025], [3.547, 8.169, 4.18], [6.765, 10.572, 8.382], [7.284, 6.144, 3.207], [0.251, 1.39, 0.48], [6.512, 7.416, 10.347], [5.209, 1.435, 0.002], [9.882, 3.558, 1.535], [1.304, 8.827, 10.787], [3.255, 3.085, 5.463]], "Si": [[3.256, 4.061, 2.145], [2.755, 4.223, 6.483]], "Sn": [[9.473, 2.391, 10.691], [1.625, 7.22, 9.678], [6.992, 6.956, 1.428], [1.992, 9.934, 7.22], [7.661, 5.887, 9.533], [9.722, 2.076, 3.039], [9.912, 8.268, 7.459], [8.346, 0.772, 7.734], [5.833, 3.559, 7.568], [3.68, 4.72, 9.7], [5.115, 9.362, 3.833], [8.943, 6.581, 4.327], [8.13, 10.005, 4.939], [8.84, 3.481, 6.083], [0.374, 10.577, 10.152], [6.572, 6.947, 6.402], [8.334, 10.117, 1.595], [2.118, 1.836, 4.506], [3.498, 6.236, 4.268], [0.429, 9.595, 4.035], [0.025, 4.778, 8.405], [0.388, 4.998, 1.927]]}}, "structure_relaxed_by_dft": {"cubic_cell_side_angstrom": 10.864, "positions_angstrom": {"Ga": [[7.065, 8.989, 9.296], [3.033, 0.678, 1.945], [4.284, 8.222, 8.831], [5.293, 0.403, 6.535], [10.755, 8.107, 1.255], [1.649, 2.434, 10.657], [5.25, 9.59, 0.782], [0.753, 1.867, 7.589]], "Hf": [[4.013, 0.84, 9.406], [6.38, 4.263, 3.997], [6.13, 3.122, 0.484]], "O": [[2.342, 5.604, 5.727], [4.444, 0.049, 4.935], [3.083, 2.759, 9.548], [7.715, 2.796, 7.618], [0.321, 6.438, 0.559], [2.595, 8.156, 8.086], [9.493, 0.624, 9.45], [7.095, 10.213, 3.198], [9.788, 0.151, 3.921], [7.203, 5.17, 0.514], [10.154, 9.838, 0.853], [4.968, 1.777, 7.799], [4.457, 10.461, 2.183], [4.234, 4.251, 0.799], [3.238, 2.415, 2.732], [0.173, 2.896, 9.336], [5.842, 8.09, 7.896], [3.685, 6.754, 9.952], [9.372, 8.563, 4.157], [8.688, 7.981, 1.586], [1.715, 5.185, 9.483], [6.455, 3.126, 2.392], [9.909, 1.815, 6.83], [6.509, 8.635, 5.153], [5.947, 3.266, 5.608], [1.457, 3.586, 7.251], [7.831, 5.129, 5.302], [3.929, 4.569, 7.565], [1.56, 0.799, 6.156], [8.664, 1.221, 1.562], [5.609, 4.144, 9.501], [5.289, 5.988, 5.237], [2.566, 0.669, 0.203], [6.831, 5.48, 7.729], [2.276, 5.313, 2.778], [7.648, 2.618, 10.221], [0.535, 2.761, 3.847], [0.185, 6.82, 8.268], [9.043, 9.956, 6.756], [0.905, 8.236, 2.758], [8.402, 2.869, 4.249], [9.305, 4.848, 9.593], [3.932, 10.351, 7.615], [6.992, 9.887, 0.201], [0.283, 9.515, 8.412], [1.824, 3.74, 1.114], [10.404, 5.631, 3.56], [1.833, 0.151, 3.351], [8.546, 7.871, 8.944], [4.456, 4.698, 3.251], [10.086, 4.839, 6.621], [4.379, 9.633, 10.054], [7.117, 0.597, 5.976], [0.779, 8.929, 5.89], [8.606, 7.294, 6.254], [1.713, 0.633, 8.73], [5.498, 8.159, 2.031], [3.542, 8.174, 4.216], [6.752, 10.611, 8.474], [7.279, 6.126, 3.201], [0.264, 1.389, 0.521], [6.474, 7.409, 10.331], [5.178, 1.415, 0.007], [9.877, 3.557, 1.537], [1.323, 8.797, 10.792], [3.248, 3.091, 5.448]], "Si": [[3.274, 4.048, 2.145], [2.739, 4.228, 6.469]], "Sn": [[9.465, 2.361, 10.695], [1.629, 7.2, 9.673], [6.968, 6.937, 1.425], [1.985, 9.911, 7.216], [7.643, 5.886, 9.514], [9.726, 2.074, 3.038], [9.905, 8.268, 7.46], [8.306, 0.786, 7.775], [5.821, 3.589, 7.537], [3.684, 4.701, 9.689], [5.089, 9.376, 3.81], [8.931, 6.574, 4.33], [8.101, 10.009, 4.954], [8.834, 3.471, 6.079], [0.419, 10.564, 10.178], [6.556, 6.967, 6.383], [8.338, 10.094, 1.62], [2.158, 1.797, 4.493], [3.503, 6.23, 4.263], [0.414, 9.578, 4.037], [0.03, 4.77, 8.396], [0.408, 4.976, 1.946]]}}, "run_times": ["r²SCAN response to a field in our DFT code, 4 runs (99 to 104 atoms): 30 to 42 s each on one H100."]}